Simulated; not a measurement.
{"subject": "Diffusion of one Cu adatom on bare Si(100), with buckled dimers (p(2×2))", "series": ["Adatoms on bare Si(100), with buckled dimers (p(2×2)), in which the adatom changes", "Cu adatoms on bare faces of compounds and semiconductors, in which the substrate changes"], "substrate": "The cell has H₁₆Si₅₆ and one adatom, in 10.87 × 10.87 Å at 90°, and is 24.7 Å high. The slab was cut from the bulk crystal, with 7 atomic layers and an H-capped back. The lowest 2 layers and their H are held. Its lattice constants are r²SCAN+rVV10's. The p(2×2) buckling stands in for the real face's closely related c(4×2). The clean slab was relaxed in each semilocal method, also from one random shake, which found nothing lower by over 0.02 eV.", "method": {"r²SCAN+rVV10": "Plane-wave PAW in the DFT code, with a cutoff of 510 eV (the middle of a smooth one), 2 × 2 k-points shifted off Γ, Gaussian smearing of 0.01 eV extrapolated to zero, and a dipole correction. Spin is collinear, with a free moment. Each site and saddle is converged to 0.03 eV/Å on DFT's own forces, and each saddle's DFT curvature along its path is negative or nearly zero, unless a doubt says otherwise. Forces had an SCF tolerance of 1e-6 eV an atom, which is looser than the default. Each energy had the default, and the program's search for lower electronic states.", "rev-vdW-DF2": "Converged in the same way in the same cell, with a cutoff of 510 eV. Its points began at r²SCAN+rVV10's, and it had no search of its own for other sites or paths.", "PBEsol": "Converged in the same way in the same cell, with a cutoff of 510 eV. r²SCAN+rVV10's points didn't give its barriers, so it had a search of its own, from those paths.", "HSE06+D3(BJ)": "Single points on r²SCAN+rVV10's structures, at 510 eV, with the search for lower electronic states. D3 has its published weights, under which its coefficients can jump along a path, so the barriers are HSE06's without it. Only each route's highest saddle was repeated.", "search": "The learned potential PET-MAD-S v1.6.0, corrected to this case's 69 r²SCAN+rVV10 points, proposed the structures. From 17 unlike places it found 8 sites and traced 25 paths between sites. Exchange with the surface's atoms isn't covered. Every energy here is DFT's, but which sites a saddle joins, and the stability of each point in other directions, rest on that corrected potential. Further rounds let routes stop at minima beneath the surface that lie above the lowest site, but DFT converged no lower route, so the sites and routes are the earlier rounds'.", "left_out": "The energies have no zero-point or thermal part, and no spin–orbit coupling. The cell is neutral, and the surface has no defects but those named."}, "known_errors": ["Against 87 measured barriers on flat faces, mostly of metals, r²SCAN+rVV10's median error is 26% (0.08 eV), more often too high than too low, which misses our mark of 20%. Between cases that share an adatom or a substrate and differ by over 0.1 eV, it has the right order in 169 of 186 pairs, with a mean error of 47% of the mean difference. The measurements have errors too, and those of different laboratories sometimes differ severalfold. Only 9 of them aren't on metals (Ge(001), Si(001), TiO2(110), graphene), and there the median error is 31% (0.09 eV), or 26% in PBEsol.", "Against 26 measured adsorption energies of metal atoms, nearly all on metals, r²SCAN+rVV10's median error is 26% (0.53 eV; always guessing the measured median gives 15%), and it binds too strongly in 21. That misses our mark of 10%.", "A harder search from other starts, begun on another potential, was made for 19 random cases of this sort (4 slower ones, on the less symmetric faces above all, had not ended, and may do worse). It changed 1 of 18 barriers by over 0.03 eV (+0.12 eV), and 3 more had a value in only one of the searches. Rearranged structures are only met by chance, and it met one over 0.1 eV below the usual search's lowest in 4 of those cases. In one its lowest site was 0.1 eV (3%) lower.", "Thicker or wider slabs of this sort weren't tried with an adatom."], "meanings": "An adsorption energy is from the clean slab and the free atom, and is negative where the atom binds. A barrier for hopping is the highest saddle on the lowest route that was found from the adatom's lowest site to a copy of it, less that site's energy. A structure counts as rearranged, and not as a site, if an atom of the slab has left its place, or if the adatom lies over 2 Å below where it would touch the slab from above (by covalent radii).", "doubts": ["Some of these results are doubtful; see the notes after them."], "energies_eV": {"barrier for hopping, in the easiest direction": {"r²SCAN+rVV10": 0.592, "rev-vdW-DF2": 0.414, "PBEsol": 0.622, "HSE06": 0.464}, "barrier for hopping, in any other direction": {"r²SCAN+rVV10": 0.819, "rev-vdW-DF2": 0.769, "PBEsol": 0.689, "HSE06": 0.956}, "adsorption energy": {"r²SCAN+rVV10": -3.434, "rev-vdW-DF2": -2.877, "PBEsol": -3.468, "HSE06+D3(BJ)": -2.86}, "adsorption energy in the rearranged structure": {"r²SCAN+rVV10": -3.735}}, "agreement_between_methods": ["The barrier for hopping spans 0.208 eV among these 4 methods, or 40% of their mean size.", "The adsorption energy spans 0.608 eV among these 4 methods, or 19% of their mean size.", "They agree on the sign of each energy that more than one of them gives."], "routes_in_r²SCAN+rVV10": {"barrier for hopping, in the easiest direction": "The route runs along the dimer rows. On the corrected potential the route has 10 moves, of 1.0, 0.4, 1.1, 2.0, 2.0, 1.1, 2.0, 2.0, 0.4 and 1.0 Å, and advances by (-5.4, -5.4) Å.", "barrier for hopping, in any other direction": "The route runs across the dimer rows. On the corrected potential the route has 8 moves, of 1.0, 0.4, 1.1, 0.4, 1.0, 2.7, 2.3 and 2.7 Å, and advances by (-5.4, 5.5) Å."}, "sites_and_saddles_in_r²SCAN+rVV10": {"lowest site": {"nearest_neighbours_A": "1 Si at 2.24, 1 Si at 2.25, 1 Si at 2.44", "height_over_the_clean_slab's_outermost_atom_A": 0.87, "most_displaced_atom_of_the_slab": "Si, by 0.68 Å", "adatom's_Bader_charge_e": -0.04, "adatom's_Hirshfeld_moment_muB": -0.02, "cell's_moment_muB": 1.0, "highest_filled_and_lowest_empty_level_at_the_sampled_k_points_from_the_vacuum_eV": {"r²SCAN+rVV10": [-5.09, -4.57], "HSE06+D3(BJ)": [-5.18, -4.41]}, "atoms_around_the_adatom_A": "Cu 0.00 0.00 0.00; Si 0.98 1.72 -1.04; Si -1.76 -0.97 -1.01; Si -0.05 0.05 -2.44; Si -0.70 3.38 -1.22; Si -3.39 0.61 -1.57; Si 1.40 -1.42 -3.59"}, "saddle of the hop in the easiest direction": {"energy_over_the_lowest_site_eV": 0.592, "nearest_neighbours_A": "1 Si at 2.25, 1 Si at 2.30", "height_over_the_clean_slab's_outermost_atom_A": 1.34, "most_displaced_atom_of_the_slab": "Si, by 0.40 Å", "adatom's_Bader_charge_e": -0.05, "adatom's_Hirshfeld_moment_muB": 0.19, "cell's_moment_muB": 1.0, "highest_filled_and_lowest_empty_level_at_the_sampled_k_points_from_the_vacuum_eV": {"r²SCAN+rVV10": [-4.8, -4.46], "HSE06+D3(BJ)": [-4.9, -4.27]}, "adatom's_rough_share_of_the_motion_along_the_path": 0.85, "atoms_around_the_adatom_A": "Cu 0.00 0.00 0.00; Si 0.09 -1.29 -1.84; Si -1.54 0.41 -1.66; Si 2.75 1.34 -1.33; Si 1.91 -0.27 -2.87; Si -0.75 2.25 -2.89; Si 1.28 3.00 -2.08"}, "saddle of the hop in another direction": {"energy_over_the_lowest_site_eV": 0.819, "nearest_neighbours_A": "1 Si at 2.28, 1 Si at 2.43, 1 Si at 2.44, 1 Si at 2.54", "height_over_the_clean_slab's_outermost_atom_A": -0.4, "most_displaced_atom_of_the_slab": "Si, by 0.84 Å", "adatom's_Hirshfeld_moment_muB": 0.0, "cell's_moment_muB": 1.0, "highest_filled_and_lowest_empty_level_at_the_sampled_k_points_from_the_vacuum_eV": {"r²SCAN+rVV10": [-5.06, -4.7], "HSE06+D3(BJ)": [-5.13, -4.55]}, "adatom's_rough_share_of_the_motion_along_the_path": 0.79, "atoms_around_the_adatom_A": "Cu 0.00 0.00 0.00; Si 1.60 -0.96 -1.31; Si 0.01 0.50 -2.38; Si 0.32 -2.41 0.22; Si -1.31 1.98 -0.89; Si 2.94 0.18 0.26; Si -3.45 1.26 -0.27; Si -0.45 3.76 0.45; Si -1.28 -3.54 -1.11; Si -1.41 -0.83 -3.73"}, "other site 1": {"energy_over_the_lowest_site_eV": 0.536, "nearest_neighbours_A": "2 Si at 2.26", "height_over_the_clean_slab's_outermost_atom_A": 1.53, "most_displaced_atom_of_the_slab": "Si, by 0.43 Å", "adatom's_Bader_charge_e": -0.11, "adatom's_Hirshfeld_moment_muB": 0.24, "cell's_moment_muB": 1.0, "highest_filled_and_lowest_empty_level_at_the_sampled_k_points_from_the_vacuum_eV": {"r²SCAN+rVV10": [-4.81, -4.4]}, "atoms_around_the_adatom_A": "Cu 0.00 0.00 0.00; Si -0.79 0.78 -1.97; Si 0.90 -0.90 -1.87; Si 0.24 2.62 -2.99; Si -2.62 -0.24 -2.99; Si 2.75 -0.05 -3.02; Si 0.04 -2.76 -3.02"}, "rearranged structure": {"energy_over_the_lowest_site_eV": -0.301, "place": "beneath the surface", "nearest_neighbours_A": "1 Si at 2.28, 1 Si at 2.30, 1 Si at 2.45, 1 Si at 2.46, 1 Si at 2.47, 1 Si at 2.48, 1 Si at 2.56", "height_over_the_clean_slab's_outermost_atom_A": -2.06, "most_displaced_atom_of_the_slab": "Si, by 0.86 Å", "adatom's_Hirshfeld_moment_muB": 0.0, "atoms_around_the_adatom_A": "Cu 0.00 0.00 0.00; Si 1.59 1.57 -0.46; Si -0.32 -0.34 -2.26; Si -0.44 2.28 0.77; Si 0.52 -1.29 2.03; Si 2.30 -0.48 0.76; Si -1.21 0.48 2.11; Si -1.65 -1.72 -0.95; Si -2.86 -0.37 0.60; Si -0.41 -2.97 0.62; Si 3.18 1.55 1.49; Si 1.56 3.21 1.43; Si -1.65 1.09 -3.51; Si 1.11 -1.67 -3.50; Si -1.66 3.76 -0.65"}}, "in_the_other_searches": {"PBEsol": {"lowest site": {"nearest_neighbours_A": "1 Si at 2.32, 1 Si at 2.37, 1 Si at 2.42, 1 Si at 2.56", "size_of_the_adatom's_moment_muB": 0.0}, "saddle of the easiest hop": {"nearest_neighbours_A": "1 Si at 2.24, 1 Si at 2.32", "size_of_the_adatom's_moment_muB": 0.0}}}, "clean_surface": {"band_edges_on_a_Γ_centred_2x2_mesh_from_the_vacuum_eV": {"r²SCAN+rVV10": [-5.36, -4.98], "HSE06+D3(BJ)": [-5.52, -4.79]}, "the_same_at_the_k_points_of_the_adatom's_runs,_which_can_miss_the_edges": {"r²SCAN+rVV10": [-5.35, -4.9], "HSE06+D3(BJ)": [-5.51, -4.7]}}, "free_atom": {"moment_muB": {"r²SCAN+rVV10": 1.0, "rev-vdW-DF2": 1.0, "PBEsol": 1.0, "HSE06+D3(BJ)": 1.0}}, "notes_on_the_results": {"doubts": ["The search in PBEsol ended with a site or path that DFT hadn't converged and that might change a barrier.", "The search in PBEsol stopped at its limit of paths or time, with rival routes untraced, so a barrier may be too high, and the direction that is called the easiest is only the easiest that was found.", "The search met a structure in which the atom has gone beneath the surface, or displaced or reacted with its atoms, and which is 0.30 eV lower in r²SCAN+rVV10 and 0.46 eV lower in PBEsol. So any barriers are those of a metastable adatom, and the barrier to that structure, which wasn't calculated, may be lower.", "In r²SCAN+rVV10 and PBEsol a path between sites that is lower than the hop leads down into a rearranged structure, on the corrected potential. It wasn't counted as a hop, so the atom may well sink or react before it hops, and no rates are given.", "The separate search in PBEsol gave a lower barrier for hopping in any other direction. Its saddle isn't quite r²SCAN+rVV10's, so the difference may be a missed path's, and not the functional's.", "In r²SCAN+rVV10 the rearranged structure has partly filled or nearly touching levels, so the energy and moment there may depend on the cell and the k-mesh, and no polaron was sought.", "For the lowest site, saddle of the hop in the easiest direction, saddle of the hop in another direction and clean slab, the program warned in HSE06+D3(BJ) that D3's coefficients switch near this geometry, which affects the adsorption energy."]}, "run_times": ["r²SCAN+rVV10 relaxation of a clean slab (72 atoms): 61 s on 16 vCPUs (AMD EPYC).", "search for sites and paths on the learned potential PET-MAD-S v1.6.0 (73 atoms): 374 s on 8 vCPUs (AMD EPYC).", "r²SCAN+rVV10 single points that steer the search in the DFT code, 20 runs (73 atoms): 21 to 68 s each on 16 vCPUs (AMD EPYC).", "search for sites and paths on the learned potential PET-MAD-S v1.6.0, corrected to the DFT points so far, 10 runs (73 atoms): 289 to 3,504 s each on 8 vCPUs (AMD EPYC, Intel Xeon).", "r²SCAN+rVV10 points that settle a minimum, and its search for lower states, in the DFT code, 3 runs (73 atoms): 143 to 268 s each on 16 vCPUs (AMD EPYC, Intel Xeon).", "r²SCAN+rVV10 points that settle a saddle, and its search for lower states, in the DFT code, 4 runs (73 atoms): 128 to 238 s each on 16 vCPUs (AMD EPYC).", "search for sites and paths on the learned potential PET-MAD-S v1.6.0, corrected to the DFT points so far, 15 runs (73 atoms): 544 to 6,217 s each on 16 vCPUs (AMD EPYC, Intel Xeon).", "r²SCAN+rVV10 single point of a clean slab, with the search for lower states, in the DFT code (72 atoms): 67 s on 16 vCPUs (AMD EPYC).", "r²SCAN+rVV10 states of a free atom in the DFT code (1 atoms): 30 s on 8 vCPUs (AMD EPYC).", "r²SCAN+rVV10 single point of a clean slab, for its band edges, in the DFT code (72 atoms): 7 s on one H100.", "r²SCAN+rVV10 single points for the adatom's vibrations in the DFT code, 3 runs (73 atoms): 95 to 209 s each on 16 vCPUs (AMD EPYC).", "rev-vdW-DF2 relaxation of a clean slab, 2 runs (72 atoms): 26 to 85 s each on 16 vCPUs (AMD EPYC).", "rev-vdW-DF2 single point of a clean slab, with the search for lower states, in the DFT code (72 atoms): 47 s on 16 vCPUs (AMD EPYC).", "rev-vdW-DF2 states of a free atom in the DFT code (1 atoms): 20 s on 8 vCPUs (AMD EPYC).", "rev-vdW-DF2 points that settle a minimum, and its search for lower states, in the DFT code (73 atoms): 120 s on 16 vCPUs (AMD EPYC).", "rev-vdW-DF2 points that settle a saddle, and its search for lower states, in the DFT code, 3 runs (73 atoms): 86 to 132 s each on 16 vCPUs (AMD EPYC).", "PBEsol relaxation of a clean slab, 2 runs (72 atoms): 13 to 61 s each on 16 vCPUs (AMD EPYC).", "PBEsol single point of a clean slab, with the search for lower states, in the DFT code (72 atoms): 36 s on 16 vCPUs (AMD EPYC).", "PBEsol states of a free atom in the DFT code (1 atoms): 11 s on 8 vCPUs (AMD EPYC).", "PBEsol points that settle a minimum, and its search for lower states, in the DFT code, 14 runs (73 atoms): 85 to 378 s each on 16 vCPUs (AMD EPYC, Intel Xeon).", "PBEsol points that settle a saddle, and its search for lower states, in the DFT code, 27 runs (73 atoms): 70 to 919 s each on 16 vCPUs (AMD EPYC, AMD EPYC 9755, AMD EPYC 9R45, Intel Xeon, Intel Xeon 6975P-C).", "PBEsol single points that steer the search in the DFT code, 98 runs (73 atoms): 21 to 91 s each on 16 vCPUs (AMD EPYC, AMD EPYC 9755, AMD EPYC 9R45, Intel Xeon, Intel Xeon 6975P-C).", "HSE06+D3(BJ) single point of a clean slab, with the search for lower states, in the DFT code (72 atoms): 26 s on one H100.", "HSE06+D3(BJ) states of a free atom in the DFT code (1 atoms): 29 s on 8 vCPUs (AMD EPYC).", "HSE06+D3(BJ) single point of a clean slab, for its band edges, in the DFT code (72 atoms): 10 s on one H100.", "HSE06+D3(BJ) single points, with the search for lower states, in the DFT code (73 atoms): 80 s on one H200.", "r²SCAN+rVV10 points that settle a minimum, and its search for lower states, in the DFT code (73 atoms): 26 s on one H100.", "rev-vdW-DF2 points that settle a minimum, and its search for lower states, in the DFT code (73 atoms): 41 s on one H100."]}